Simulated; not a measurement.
{"formula": "Ca4Y3ScSe8", "space_group": "R-3m", "property": "relaxed structure and formation energy", "method": {"name": "r²SCAN", "program": "dft", "known_error": "On compounds other than oxides and halides in our tests, it missed measured formation enthalpies by 0.06 eV per atom and volumes by 1.6% on average. Its competing phases and elements may have used any of our builds. Put on one zero, their energies agreed within 0.13 meV per atom in nine of ten, but about one magnetic run in fifty ended in another state."}, "notes": ["A learned potential took the relaxation's first steps, and DFT finished it. No distortion of lower symmetry was looked for, except any that an order of spins or orbitals brings, so the crystal may be unstable against one.", "The hull is built from a list of measured and predicted phases of these elements, in the same method. Most of those were relaxed by a learned potential and then loosely by DFT, which in a few left the potential's cell as it was.", "In our tests the cohesive energies of 22 transition metals missed by 0.4 eV per atom on average, and a compound carries its elements' errors in proportion.", "The states at the Fermi level are averaged over about 0.1 eV.", "A label such as Ca1 counts that element's sites, in the structure's order.", "Our list of phases has no other structure of this formula, so none was compared."], "values": {"formation_energy_eV_per_atom": -2.116, "energy_above_hull_meV_per_atom": 30, "cohesive_energy_eV_per_atom": 4.93, "band_gap_eV": 0.0, "states_at_fermi_level_per_eV_per_atom": 0.43, "unenhanced_sommerfeld_coefficient_mJ_per_K2_per_mol_of_atoms": 1.01, "density_g_per_cm3": 4.71, "volume_Å3_per_atom": 24.31, "magnetic_order": "none", "list_of_orders": [{"order": "spins opposed in all of the Sc–Sc pairs at 8.24 Å (0.3 μB on Sc)", "energy_meV_per_magnetic_atom": -4.9}, {"order": "no moments", "energy_meV_per_magnetic_atom": 0}], "dimensions_of_bonding": 3, "is_polar": false, "nearest_neighbours_Å": {"Sc–Se": 2.83, "Y–Se": 2.88, "Ca–Se": 2.91}, "neighbours": {"Ca1": "6 Se at 2.97 Å [CaSe₆ octahedron]", "Ca2": "6 Se at 2.91 Å [CaSe₆ octahedron, angles 87 to 93°]", "Y": "6 Se (4 at 2.88 and 2 at 2.89 Å) [YSe₆ octahedron]", "Sc": "6 Se at 2.83 Å [ScSe₆ octahedron]", "Se1": "3 Y at 2.89 Å and 3 Ca at 2.91 Å", "Se2": "1 Sc at 2.83 Å, 2 Y at 2.88 Å and 3 Ca (2 at 2.91 and 1 at 2.97 Å)"}, "lowest_mixture_of_other_formulas": [{"formula": "CaY2Se3", "space_group": "P-3m1", "share_of_atoms": 0.562, "formation_energy_eV_per_atom": -2.117, "structure_is_from": "OQMD"}, {"formula": "CaSe", "space_group": "Fm-3m", "share_of_atoms": 0.312, "formation_energy_eV_per_atom": -2.324, "structure_is_from": "the Materials Project"}, {"formula": "ScSe", "space_group": "P6_3/mmc", "share_of_atoms": 0.125, "formation_energy_eV_per_atom": -1.836, "structure_is_by_analogy": true}], "energy_above_that_mixture_meV_per_atom": 30}, "structure": {"cell": {"a": 8.147, "c": 20.302}, "sites": [["Ca", "3a", 0, 0, 0], ["Ca", "9e", 0.5, 0, 0], ["Y", "9d", 0.5, 0, 0.5], ["Sc", "3b", 0, 0, 0.5], ["Se", "6c", 0, 0, 0.249], ["Se", "18h", 0.1634, 0.8366, 0.5805]], "relaxed_in": "r²SCAN", "before_relaxation": {"source": "a calculated one from the Alexandria database", "space_group": "R-3m", "cell": {"a": 8.171, "c": 20.42}, "sites": [["Ca", "3a", 0, 0, 0], ["Ca", "9e", 0.5, 0, 0], ["Y", "9d", 0.5, 0, 0.5], ["Sc", "3b", 0, 0, 0.5], ["Se", "6c", 0, 0, 0.2489], ["Se", "18h", 0.1632, 0.8368, 0.5805]]}}, "notes_on_the_results": {"notes": ["Through its 6 Se, Ca1 shares edges with 6 Ca and 6 Y, and corners with 6 Sc. Through its 6 Se, Ca2 shares edges with 6 Ca, 4 Y and 2 Sc, and corners with 6 Y. Through its 6 Se, Y shares edges with 6 Ca, 4 Y and 2 Sc, and corners with 6 Ca. Through its 6 Se, Sc shares edges with 6 Ca and 6 Y, and corners with 6 Ca.", "The formation energy is relative to fcc Ca, hcp Y (ferromagnetic in r²SCAN, unlike the real metal; the moments lower that metal by about 40 meV per Y atom), hcp Sc (ferromagnetic in r²SCAN, unlike the real metal; the moments lower that metal by about 40 meV per Sc atom) and trigonal Se.", "The ScSe in the mixture lies 33 meV per atom below a measured form, which is in space group Fm-3m (COD 1537916).", "This is the lowest state found from six collinear starts. The list's distances and energies, per Sc, are from rougher runs with fewer k-points, on the structure relaxed from parallel spins. With the two compared states relaxed and with the full k-points, none of them keeps its moments."]}, "run_times": {"relaxation_and_ground_state": ["The learned potential PET-MAD, first guess at the structure, which DFT may not use (16 atoms): 18 s on 4 vCPUs (AMD EPYC).", "r²SCAN single point, 4 runs (16 atoms): from 19 s (98 k-points, light settings) to 34 s (3×3×3 k-mesh, spin-polarised) on 4 vCPUs (Intel Xeon), summing to 98 s.", "r²SCAN single point, 9 runs: from 19 s (16 atoms, 108 k-points, spin-polarised, light settings) to 81 s (32 atoms, 256 k-points, spin-polarised) on 16 vCPUs (Intel Xeon), summing to 6.1 min.", "r²SCAN relaxation, 2 runs (16 atoms, 5×5×5 k-mesh, spin-polarised, 4 steps): 32 to 67 s each on 16 vCPUs (Intel Xeon).", "r²SCAN single point with band energies (16 atoms, 5×5×5 k-mesh, bands at 65 k-points): 34 s on 16 vCPUs (Intel Xeon).", "Together these used 2.4 vCPU-hours."]}}